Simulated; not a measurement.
{"formula": "Sr6CoRu2O12", "space_group": "C2/m", "property": "altermagnetism and spin splitting", "method": {"name": "r²SCAN+U (U = 2.3 eV on Co)", "program": "dft", "known_error": "Its classing of a given order agreed with a second analysis for all 137 antiferromagnets in our tests, so it is as sure as the calculated order and structure."}, "notes": ["In the calculated order, spins are opposed in all of the Ru–Ru pairs at 3.92 Å and in none at 5.52 Å. The real crystal's pattern can be another.", "The remaining notes are on the crystal's structure and ground state.", "r²SCAN+U can choose the wrong magnetic order, or give one to a crystal that really has none."], "caution": "The crystal's structure or ground state is in some doubt; see the notes after the results.", "values": {"is_altermagnet": false, "largest_spin_moment_within_a_sphere_μB": 2.61}, "structure": {"cell": {"a": 16.597, "b": 5.543, "c": 6.872, "beta": 113.74}, "sites": [["Sr", "4i", 0.1128, 0, 0.7102], ["Sr", "4i", 0.208, 0, 0.2898], ["Sr", "4i", 0.4515, 0, 0.7124], ["Co", "2a", 0, 0, 0], ["Ru", "4i", 0.3337, 0, 0.0008], ["O", "4e", 0.25, 0.25, 0], ["O", "4i", 0.0559, 0, 0.3296], ["O", "4i", 0.2806, 0, 0.6825], ["O", "4i", 0.3858, 0, 0.3172], ["O", "8j", 0.0865, 0.2584, -0.0001]], "relaxed_in": "r²SCAN+U (U = 2.3 eV on Co)", "starting_structure": "a guess, made by putting other elements into another crystal's structure, and relaxing or resizing it with learned potentials"}, "ground_state": {"method": "r²SCAN+U", "program": "dft", "energy_above_hull_meV_per_atom": 0, "magnetic_order": "antiferromagnetic"}, "notes_on_the_results": {"notes": ["It isn't an altermagnet, since a translation takes one spin's atoms to the other's, which makes the two spins' bands the same at every k-point. None of the orders that were searched is one.", "The remaining notes are on the crystal's structure and ground state.", "The crystal has moments on Ru, which has no U, and in our tests on such compounds the gap in r²SCAN+U was typically a third of HSE06's.", "The ground state leaves out spin–orbit coupling, which is strong on Ru, and can change or remove the moments, and with them the order and any gap."]}}